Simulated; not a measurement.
{"formula": "Sr11Mg2Si10", "space_group": "C2/m", "property": "surface energy and work function", "of": {"face": "(4 0 -5)", "terminations": ["Sr, with 2 Sr (out of Sr3Si) at 0.11 Å, 2 Sr (out of 3 Sr) at 0.30 Å, Sr at 0.62 Å, Si at 0.95 Å, 2 Si at 1.07 Å, Si (out of MgSi) at 1.20 Å and MgSi at 2.33 Å beneath it as cut", "Mg (out of MgSi), with Sr3Si at 0.65 Å, Sr (out of 3 Sr) at 0.83 Å, SrSi (out of Sr3Si) at 1.04 Å and Si at 1.48 Å beneath it as cut"]}, "method": {"name": "r²SCAN on a slab", "program": "dft"}, "notes": ["The cut isn't flat, but goes round some atoms.", "The cut breaks 14.3 Sr–Sr (3.81 to 4.16 Å), 12.1 Sr–Si (3.18 to 3.51 Å), 5.4 Sr–Mg (3.44 to 3.67 Å) and 1.3 Mg–Si (2.93 Å) bonds per nm², for the two new faces together.", "The slab's two sides differ, so its energy and stress are their means, and any pair of numbers is in the order of the terminations.", "The slab is bare and stoichiometric. A learned potential (PET-OMat) chose its cut and starting positions, from which r²SCAN relaxed it, with its middle held."], "caution": "Some of these results are doubtful; see the notes after them.", "values": {"mean_surface_energy_J_per_m2": null, "work_function_eV": null}, "structure": {"cell": {"a": 19.695, "b": 4.759, "c": 14.872, "beta": 112.09}, "sites": [["Sr", "2a", 0, 0, 0], ["Sr", "4i", 0.0717, 0, 0.4424], ["Sr", "4i", 0.1441, 0, 0.7162], ["Sr", "4i", 0.294, 0, 0.6223], ["Sr", "4i", 0.3425, 0, 0.8955], ["Sr", "4i", 0.4828, 0, 0.1971], ["Mg", "4i", 0.2801, 0, 0.0828], ["Si", "4i", 0.1113, 0, 0.2366], ["Si", "4i", 0.1433, 0, 0.9297], ["Si", "4i", 0.2398, 0, 0.2532], ["Si", "4i", 0.3307, 0, 0.4205], ["Si", "4i", 0.4544, 0, 0.4163]], "relaxed_in": "r²SCAN", "starting_structure": "a calculated one from the Materials Project", "slab": {"atoms": 92, "thickness_A": 11.6, "surface_cell": {"a": 4.76, "b": 47.04, "gamma": 92.9}}}, "ground_state": {"method": "r²SCAN", "program": "dft", "energy_above_hull_meV_per_atom": 6, "magnetic_order": "ferromagnetic", "kind_of_order_is_decided_in_this_method": false}, "notes_on_the_results": {"notes": ["More than 3.5 Å below the face, neighbouring atoms move 0.8 Å against each other as the slab relaxes, so it may no longer be a piece of this crystal. So its figures are unreliable, and none is given as a value.", "The remaining notes are on the crystal's structure and ground state.", "The magnetic order is undecided, since no order with opposed spins was tried. DFT often gives a metal weak moments that the real one lacks, so this one's may not be real."], "on_the_method": {"known_error": "None applies, since it gives no value."}}, "run_times": {"this_property": ["The learned potential PET-OMat, first guess at the structure, which DFT may not use (23 atoms): 9 s on 4 vCPUs (AMD EPYC).", "The learned potential PET-OMat, screening and relaxations of candidate slabs, 5 runs: from 9 s (at most 96 atoms) to 7.3 min (at most 96 atoms, 15 faces) on 16 vCPUs, summing to 11 min.", "r²SCAN relaxation in a fixed cell, 2 runs (92 atoms, 8 k-points, spin-polarised, cell with vacuum): 14 min (8 steps) and 18 min (6 steps) on 32 vCPUs (Intel Xeon).", "r²SCAN relaxation in a fixed cell, 4 runs (spin-polarised, cell with vacuum): from 2.0 min (23 atoms, 32 k-points, 5 steps) to 6.5 min (46 atoms, 16 k-points, 5 steps) on 16 vCPUs, summing to 17 min.", "r²SCAN single point, 2 runs (92 atoms, 24 k-points, spin-polarised, cell with vacuum): 7.6 to 10 min each on 32 vCPUs.", "r²SCAN single point, 9 runs (spin-polarised): from 1.8 min (46 atoms, 36 k-points, cell with vacuum) to 18 min (23 atoms, 552 k-points) on 16 vCPUs, summing to 42 min.", "Together these used 46 vCPU-hours.", "These runs were for 6 cuts of its faces together."]}}